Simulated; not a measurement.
{"formula": "Sc4IrPd2Ag", "space_group": "R-3m", "property": "electric field gradients and quadrupole couplings", "method": {"name": "r²SCAN", "program": "our DFT code", "known_error": "These runs use's own PAW data, which differ from the ground state's."}, "notes": ["The gradients are for atoms at rest. Vzz is the tensor's principal value of largest size. A coupling is the size of eQVzz/h, for the isotope's tabulated quadrupole moment Q (Stone, IAEA, INDC(NDS)-0833, 2021). A site's number counts its element's sites in the structure's order.", "Spin–orbit coupling is left out, which can move the gradients at and beside Ir. In our tests it moved some heavy elements' by next to nothing, and Bi's in Bi₂Se₃ by over half."], "caution": "Some of these results are doubtful; see the notes after them.", "structure": {"cell": {"a": 4.661, "c": 22.995}, "sites": [["Sc", "6c", 0, 0, 0.1198], ["Sc", "6c", 0, 0, 0.371], ["Ir", "3a", 0, 0, 0], ["Pd", "6c", 0, 0, 0.2501], ["Ag", "3b", 0, 0, 0.5]], "relaxed_in": "r²SCAN", "starting_structure": "a calculated one from the Alexandria database"}, "values": {"sites": {"Sc1": {"Vzz_1e21_V_per_m2": -1.43, "asymmetry": 0.0, "isotope": "45Sc", "quadrupole_coupling_size_MHz": 7.62, "highest_NQR_line_MHz": 1.63}, "Sc2": {"Vzz_1e21_V_per_m2": 1.36, "asymmetry": 0.0, "isotope": "45Sc", "quadrupole_coupling_size_MHz": 7.21, "highest_NQR_line_MHz": 1.55}, "Ir": {"Vzz_1e21_V_per_m2": 5.29, "asymmetry": 0.0, "Vzz_axis": "along c (towards a neighbouring Sc)", "isotope": "191Ir", "quadrupole_coupling_size_MHz": 104, "highest_NQR_line_MHz": 52.1}, "Pd": {"Vzz_1e21_V_per_m2": -1.93, "asymmetry": 0.0, "isotope": "105Pd", "quadrupole_coupling_size_MHz": 30.7, "highest_NQR_line_MHz": 9.22}, "Ag": {"Vzz_1e21_V_per_m2": -1.27, "asymmetry": 0.0}}}, "ground_state": {"method": "r²SCAN", "program": "our DFT code", "energy_above_hull_meV_per_atom": 6, "magnetic_order": "none"}, "notes_on_the_results": {"notes": ["By Löwdin's projections in our DFT code, Ir's d orbitals hold 8.16 electrons, and dxy + dx²−y² − (dxz + dyz)/2 − dz² is +0.03, with z along the axis of Vzz. These counts move charge from anions to cations, so they compare only between sites with like neighbours, and to about 0.03 electron. A positive imbalance makes Vzz more positive, but uneven p orbitals, which aren't counted, often outweigh it.", "The gradient at Pd is what is left of large parts that cancel. In our repeats of gradients over 0.3 × 10²¹ V/m² that passed our other checks, our DFT code's and VASP's sizes differed by over a quarter at 3 of 36 sites of Pd.", "The gradient at Ir is less sure than the known error says.", "At Sc1, Sc2, Pd and Ag, a coarser mesh of k-points may change the gradient by up to a quarter, or by 0.04 × 10²¹ V/m² where it is small."]}, "run_times": {"this_property": ["Our DFT code, r²SCAN single point with electric field gradients (8 atoms, 2,916 k-points): 2.7 min on 4 vCPUs (Intel Xeon).", "Our DFT code, r²SCAN single point with electric field gradients on a coarser k-mesh as a check (8 atoms, 1,372 k-points): 24 s on 4 vCPUs (Intel Xeon).", "Our DFT code, r²SCAN single point (8 atoms, 784 k-points): 23 s on 4 vCPUs (AMD EPYC).", "Together these used 14 vCPU-minutes."]}}